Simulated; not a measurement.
{"formula": "KUO2(NO3)3", "space_group": "C2/c", "property": "relaxed structure and formation energy", "method": {"name": "r²SCAN", "program": "dft", "known_error": "On compounds of Pa to Cm in our tests, with or without rVV10, it missed over 50 measured formation enthalpies by 0.07 to 0.08 eV per atom and 147 volumes by 2.2% on average."}, "notes": ["The values with spin–orbit coupling rest on a further run, with no atom moved. All the others leave it out. With Pa to Cm we haven't tested the coupling's effect on the formation energy against measurement, and it can differ much between functionals and between programs.", "The hull is built from a list of measured and predicted phases of these elements, in the same method. Most of those were relaxed by a learned potential and then loosely by DFT, which in a few left the potential's cell as it was.", "In our tests the cohesive energies of Th to Cm missed by up to 1 eV per atom.", "A label such as N1 counts that element's sites, in the structure's order.", "The formation energy is relative to bcc K, α-U, N₂ molecules and O₂ molecules.", "Our list of phases has no other structure of this formula, so none was compared.", "Uranium has no stable isotope, so this crystal is radioactive.", "Where empty 5f levels set the gap, that in r²SCAN can be far narrower than a hybrid functional's, and we haven't tested it against measurement.", "With spin–orbit coupling a gap in r²SCAN is usually too narrow, so it needn't be nearer the real one than the gap without."], "values": {"formation_energy_eV_per_atom": -1.28, "energy_above_hull_meV_per_atom": 0, "cohesive_energy_eV_per_atom": 4.53, "band_gap_eV": 2.95, "gap_is_direct": true, "least_direct_gap_eV": 2.95, "density_g_per_cm3": 3.55, "volume_Å3_per_atom": 14.46, "magnetic_order": "none", "formation_energy_with_spin_orbit_eV_per_atom": -1.284, "band_gap_with_spin_orbit_eV": 2.67, "least_direct_gap_with_spin_orbit_eV": 2.67, "dimensions_of_bonding": 3, "is_polar": false, "nearest_neighbours_Å": {"N–O": 1.21, "U–O": 1.77, "K–O": 2.79}, "neighbours": {"K": "12 O at 2.79 to 3.24 Å [2 more O at 3.65 Å]", "U": "8 O (2 at 1.77, 2 at 2.46 and 4 at 2.49 Å, the nearest two 179° apart) [distorted UO₈ hexagonal bipyramid]", "N1 and N2": "3 O at 1.21 to 1.28 Å", "O1 and O6": "1 N at 1.21 Å and 2 K at 3.07 to 3.24 Å", "O2": "1 N at 1.28 Å and 1 U at 2.46 Å", "O3 and O5": "1 N at 1.28 Å, 1 U at 2.49 Å and 1 K at 2.98 to 3.24 Å", "O4": "1 U at 1.77 Å and 1 K at 2.79 Å"}, "shortest_distances_of_other_pairs_Å": {"K–N": 3.48}, "lowest_mixture_of_other_formulas": [{"formula": "N2O4", "space_group": "Im-3", "share_of_atoms": 0.375, "formation_energy_eV_per_atom": -0.176, "structure_is_from": "the Materials Project"}, {"formula": "KNO3", "space_group": "Pnma", "share_of_atoms": 0.312, "formation_energy_eV_per_atom": -1.059, "structure_is_from": "the Materials Project"}, {"formula": "UO3", "space_group": "I4/mmm", "share_of_atoms": 0.25, "formation_energy_eV_per_atom": -3.24, "structure_is_from": "our own calculations"}, {"formula": "O2", "space_group": "C2/m", "share_of_atoms": 0.062, "formation_energy_eV_per_atom": -0.028, "structure_is_from": "the Materials Project"}], "energy_above_that_mixture_meV_per_atom": -72}, "structure": {"cell": {"a": 13.427, "b": 9.836, "c": 7.776, "beta": 115.69}, "sites": [["K", "4c", 0.25, 0.25, 0], ["U", "4e", 0, 0.2299, 0.25], ["N", "4e", 0, 0.5244, 0.25], ["N", "8f", 0.164, 0.0768, 0.5698], ["O", "4e", 0, 0.6474, 0.25], ["O", "8f", 0.0682, 0.455, 0.3902], ["O", "8f", 0.0971, 0.019, 0.4162], ["O", "8f", 0.0981, 0.2313, 0.1552], ["O", "8f", 0.1484, 0.2041, 0.5799], ["O", "8f", 0.2372, 0.0158, 0.6972]], "relaxed_in": "r²SCAN", "before_relaxation": {"source": "a calculated one from the Materials Project", "space_group": "C2/c", "cell": {"a": 13.814, "b": 9.786, "c": 8.151, "beta": 116.3}, "sites": [["K", "4c", 0.25, 0.25, 0], ["U", "4e", 0, 0.2386, 0.25], ["N", "4e", 0, 0.5383, 0.25], ["N", "8f", 0.1597, 0.085, 0.5649], ["O", "4e", 0, 0.6637, 0.25], ["O", "8f", 0.0705, 0.4675, 0.3828], ["O", "8f", 0.095, 0.026, 0.4143], ["O", "8f", 0.0955, 0.2392, 0.1555], ["O", "8f", 0.1462, 0.2153, 0.5703], ["O", "8f", 0.2289, 0.0221, 0.6937]]}}, "notes_on_the_results": {"notes": ["DFT reaches this structure both by itself and after a learned potential has taken the relaxation's first steps. No distortion of lower symmetry was looked for, except any that an order of spins or orbitals brings, so the crystal may be unstable against one.", "Through its 8 O, U shares edges with 3 N. Through its 3 O, each N shares an edge with 1 U. That count leaves out K.", "The relaxed crystal is itself among the listed phases, one from the Materials Project, and the Materials Project or the COD lists a sample in its space group.", "No moments survive from a start with parallel spins.", "The band gap is direct, at a point near k = (0, 0.62, 0). The conduction bands are as low at the zone-boundary point k = (1, 0, 0), to within 0.01 eV. Here k is in the reciprocal axes of the conventional cell."]}, "run_times": {"relaxation_and_ground_state": ["The learned potential PET-OMat, first guess at the structure, which DFT may not use (32 atoms): 18 s on 4 vCPUs (AMD EPYC).", "r²SCAN single point, 3 runs (32 atoms): from 19 s (80 k-points) to 30 s (24 k-points, spin-polarised) on 16 vCPUs (AMD EPYC), summing to 77 s.", "r²SCAN single point (32 atoms, 18 k-points): 26 s on 4 vCPUs (AMD EPYC).", "r²SCAN relaxation, 3 runs (32 atoms): from 61 s (18 k-points, 7 steps) to 2.1 min (24 k-points, 18 steps) on 16 vCPUs (AMD EPYC), summing to 4.9 min.", "r²SCAN single point with band energies, 2 runs (32 atoms, 24 k-points): 15 s (bands at 31 k-points) and 25 s (bands at 66 k-points) on 16 vCPUs (AMD EPYC).", "r²SCAN+SOC single point with band energies, 2 runs (32 atoms, 18 k-points): 2.8 min (bands at 11 k-points) and 21 min (with a search for the band edges over many further k-points) on 16 vCPUs (AMD EPYC).", "Together these used 8.2 vCPU-hours."]}}